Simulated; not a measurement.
{"material": "amorphous WO₃", "defect": "P in place of W", "method": "These results are calculated by density functional theory, in the hybrid HSE06 unless a key names another functional. The film is modelled by 6 periodic cells, with no surface, which were chosen from 7 for a low energy and a wide gap. First the learned potential PET-MAD-S 1.6 quenched them from the melt at about 70 K/ps, with springs to keep hot anions from pairing. r²SCAN then aged each by keeping whichever of over 100 local disturbances lowered it, and r²SCAN+rVV10 relaxed it to zero stress. Plain r²SCAN then relaxed its atoms once more. Each site is a random W atom of a cell. The film only relaxes about the defect, and isn't melted or annealed with it, so an impurity that was there during growth may be bonded otherwise. Our plane-wave PAW DFT code relaxed each charge at fixed volume and spin, first in r²SCAN (500 eV) from distorted starts and from the neighbouring charges' structures, and then in HSE06 (450 eV) from the best of those, at Γ. Spin–orbit coupling and zero-point motion are left out. Charged cells have Kumagai and Oba's correction, and vertical levels that of Gake et al., both in our own code, with the film's dielectric constants from perturbation theory in r²SCAN, at Γ in one to three of its cells.", "known_error": "In our tests, mostly on vacancies, H and main-group guests in oxides and nitrides, a site's thermodynamic level in HSE06 moved by 0.05 eV in VASP at the same structures (root mean square), by 0.2 in a cell four times as large, and by 0.2 with 60% more starts, which moved a mean of six sites by 0.1. Most hardly moved, and a few by 1 eV or more. Those starts moved HSE06's vertical levels by 0.4 eV, and formation energies in both HSE06 and r²SCAN by 0.2, apart from two sites in Si₃N₄. Where we compared them, HSE06's gaps of such cells lay from about 1.5 eV under measured ones (SiO₂ and AlN) to about 1 over (Nb₂O₅), so whether a level near an edge is in a real film's gap isn't settled.", "check_against_measurements": "In HSE06, eleven vertical levels in amorphous oxides were 0.9 eV from measured absorption, photoemission and detrapping energies (root mean square), which misses our bar of 0.6, though an absorption also has the attraction that these leave out. The error in a change was 1.2 eV, against 2.1 for predicting none. HSE06's thermodynamic levels in two silicate glasses failed against redox potentials in melts: under 80% of pairs were in order, and changes were worse than predicting none. A melt compensates each charge and these cells don't, and the errors follow the defect's charge, by about 1 eV for each unit.", "definitions": "A level is the Fermi level at which two relaxed charges are equal in energy, whatever barrier lies between them. A vertical level keeps the atoms of its first charge, and has no attraction between electron and hole. Each method's edges are its own highest filled and lowest empty levels of the same cell with nothing added. They can be tail states, and they and the film's own traps can lie on the miscoordinated atoms that a fast quench leaves. U is the level at which a charge gains an electron less that at which it loses one. It is given only at sites where every carrier is on or beside the defect, and the spin on the P changes in both steps with no bond between anions made or broken, so its mean needn't be the difference of the mean levels. A carrier counts as spread if under about half of it lies in a sphere of 15 atoms' volume. So small a cell can't hold a shallow, hydrogen-like state. A state with no unpaired electron is spin-restricted. Each method has its own state of each charge, which is the lowest that it found, except that one with a spread carrier has to be 0.7 eV lower to count, and one with a carrier trapped elsewhere 0.5 eV. Charges that weren't tried can be lower, as the film itself can trap further carriers. A bond is any contact within 0.45 Å of the covalent radii's sum that no third atom bridges at over 80°. Formation energies have the Fermi level at the method's own valence edge, and exchange atoms with black P and bcc W. They leave out what the glass itself gained, where undoing the defect shows a gain. If the P held all the change, its formal valence would be the charge plus 6. An atom's spin or share is that in its Voronoi cell.", "charges_tried": ["0", "−1", "−2", "−3"], "site": "1 of 6", "place_angstrom": [2.8, 7.82, 4.11], "bonds_of_the_W_that_was_there_in_r2scan": "O at 1.69, O at 1.88, O at 1.90, O at 1.93, O at 1.96, O at 2.26 Å", "the_host_cells_atoms_by_number_of_bonds_in_r2scan": {"O": {"1": 15, "2": 64, "3": 2}, "W": {"4": 1, "5": 11, "6": 15}}, "structure_before_relaxing_made_from_the_r2scan_host": {"lattice_angstrom": [[7.698, -0.561, 0.898], [-0.561, 14.321, 0.004], [0.907, 0.011, 14.801]], "positions_angstrom": {"O1": [1.35, 9.5, 7.92], "O2": [3.73, 1.76, 2.95], "O3": [6.06, 6.35, 1.94], "O4": [3.58, 9.76, 12.14], "O5": [6.29, 10.19, 11.89], "O6": [10.1, 3.61, 9.81], "O7": [5.3, 1.0, 10.21], "O8": [7.81, 2.11, 10.06], "O9": [10.26, 9.09, 4.66], "O10": [-0.92, -0.09, 4.93], "O11": [8.85, 5.37, 15.01], "O12": [6.98, 7.35, 10.54], "O13": [1.47, 10.93, 5.85], "O14": [10.16, 1.88, 11.82], "O15": [6.04, 0.47, 13.98], "O16": [12.64, 7.96, 5.04], "O17": [3.41, 7.59, 2.33], "O18": [2.94, 11.73, 7.85], "O19": [9.33, 4.67, 7.25], "O20": [7.71, 2.51, 12.82], "O21": [6.68, 5.74, 7.9], "O22": [13.32, 10.51, 4.89], "O23": [8.38, 12.3, 5.19], "O24": [4.68, 11.65, 13.75], "O25": [2.79, 12.42, 12.19], "O26": [9.25, 10.91, 2.98], "O27": [7.54, -0.59, 10.08], "O28": [14.45, 11.84, 2.8], "O29": [15.32, 9.04, 5.65], "O30": [7.5, 1.92, 3.49], "O31": [13.77, 7.51, 7.34], "O32": [2.96, 8.09, 13.92], "O33": [8.05, 4.69, 2.91], "O34": [3.86, 0.63, 12.33], "O35": [0.86, 11.74, 9.44], "O36": [11.8, 11.4, 2.44], "O37": [4.53, 11.26, 10.05], "O38": [1.59, 0.71, 1.72], "O39": [5.66, 7.35, 14.58], "O40": [6.41, 5.96, 4.95], "O41": [5.16, 14.16, 3.34], "O42": [6.26, 4.53, 14.89], "O43": [10.97, 11.66, 4.98], "O44": [2.15, 10.61, 14.28], "O45": [1.21, 7.3, 3.85], "O46": [2.71, 8.28, 6.01], "O47": [2.48, 6.06, 0.59], "O48": [1.61, 8.01, 11.43], "O49": [3.02, 2.79, 6.29], "O50": [3.92, 9.3, 8.51], "O51": [3.57, -0.01, 6.26], "O52": [0.04, 13.15, 12.0], "O53": [5.75, 1.41, 7.74], "O54": [0.39, 8.53, 13.76], "O55": [9.5, 4.7, 12.18], "O56": [-0.97, 11.02, 7.58], "O57": [8.79, 0.45, 14.3], "O58": [4.68, 4.62, 6.33], "O59": [1.46, 1.26, 4.37], "O60": [5.32, 12.97, 8.17], "O61": [3.41, 4.15, 13.48], "O62": [2.15, 3.82, 3.98], "O63": [4.08, 6.82, 7.68], "O64": [5.48, 3.75, 3.25], "O65": [5.77, 1.68, 1.38], "O66": [7.61, 4.64, 10.55], "O67": [0.95, 3.47, 14.45], "O68": [15.32, 14.36, 8.68], "O69": [1.82, 7.13, 9.02], "O70": [3.18, 13.22, 14.75], "O71": [7.22, 6.05, 12.89], "O72": [12.82, 10.08, 7.37], "O73": [0.56, 13.01, 6.88], "O74": [9.86, 2.79, 2.2], "O75": [5.25, 1.82, 5.08], "O76": [3.35, 1.48, 8.54], "O77": [2.06, 13.84, 10.21], "O78": [3.59, 6.15, 4.65], "O79": [10.97, 9.08, 1.63], "O80": [5.22, 13.01, 11.88], "O81": [1.01, 10.56, 11.9], "W82": [2.88, 4.51, 5.45], "W83": [3.47, 1.08, 10.26], "W84": [5.54, 6.21, 6.75], "W85": [8.1, 6.28, 11.2], "W86": [1.76, 9.12, 12.82], "W87": [7.0, 0.78, 9.23], "W88": [1.99, 2.05, 2.68], "W89": [13.01, 11.81, 3.7], "W90": [4.63, 11.38, 8.18], "W91": [3.36, 11.4, 15.31], "W92": [4.3, 1.49, 6.63], "W93": [13.62, 8.93, 6.13], "W94": [6.47, 5.24, 3.3], "W95": [7.61, 1.66, 14.37], "W96": [0.75, 11.34, 7.63], "W97": [1.26, 12.29, 11.23], "W98": [5.77, 1.7, 3.2], "W99": [4.83, 11.04, 11.89], "W100": [2.71, 8.23, 7.85], "W101": [3.22, 7.78, 0.5], "W102": [7.18, 5.96, 14.72], "W103": [0.7, -0.03, 5.43], "W104": [4.22, 13.72, 13.23], "W105": [9.05, 3.36, 11.13], "W106": [2.44, 4.53, 14.81], "W107": [9.48, 10.79, 4.98], "P108": [2.8, 7.82, 4.11]}}, "gap_in_hse06_ev": 3.86, "gap_in_r2scan_ev": 2.8, "levels": [{"charges": "0/−1", "above_valence_edge_in_hse06_ev": 1.35, "below_conduction_edge_in_hse06_ev": 2.5, "above_valence_edge_in_r2scan_ev": 0.6, "notes_on_hse06": ["Here a carrier lies mainly on the film's atoms beyond the defect's first neighbours at charge 0, in a trap that the film has anyway or that the defect made."]}, {"charges": "−1/−2", "above_valence_edge_in_hse06_ev": 3.62, "below_conduction_edge_in_hse06_ev": 0.23, "above_valence_edge_in_r2scan_ev": 2.96, "notes_on_hse06": ["Here a carrier lies mainly on the film's atoms beyond the defect's first neighbours at charge −2, in a trap that the film has anyway or that the defect made."]}, {"charges": "−2/−3", "above_valence_edge_in_hse06_ev": 3.79, "below_conduction_edge_in_hse06_ev": 0.06, "above_valence_edge_in_r2scan_ev": 2.98, "notes_on_hse06": ["Here a carrier lies mainly on the film's atoms beyond the defect's first neighbours at charge −2 and −3, in a trap that the film has anyway or that the defect made."]}], "states_in_hse06": [{"charge": "0", "unpaired_electrons": 1, "carriers": "some trapped elsewhere in the film", "lowest_of_the_charges_tried_at_fermi_levels": "below 1.35 eV", "formation_energy_in_r2scan_ev": 2.29, "bonds_of_the_added_P": "O at 1.52, O at 1.53, O at 1.54, O at 1.56 Å", "atoms_with_most_spin": [{"atom": "O64", "spin": 0.88, "from_the_added_atom_angstrom": 5.2, "bonds": "W at 1.88 Å"}, {"atom": "O30", "spin": 0.11, "from_the_added_atom_angstrom": 6.7, "bonds": "W at 1.76, W at 2.26 Å"}], "other_minima": [{"uncorrected_energy_over_this_in_hse06_ev": 0.24, "unpaired_electrons": 1}, {"uncorrected_energy_over_this_in_hse06_ev": 0.72, "unpaired_electrons": 1, "carriers": "on or beside the defect"}, {"uncorrected_energy_over_this_in_hse06_ev": 1.07, "unpaired_electrons": 1, "carriers": "on or beside the defect"}], "unpaired_electrons_tried_in_either_method": [1], "starts": {"HSE06": 4, "r²SCAN": 13}, "largest_force_ev_per_angstrom": 0.026, "relaxed_positions_of_atoms_that_moved_over_0.15_angstrom": {"O1": [1.52, 9.67, 8.28], "O2": [3.83, 1.94, 2.89], "O3": [6.2, 6.56, 1.95], "O8": [7.71, 2.19, 9.96], "O9": [10.13, 8.66, 4.85], "O10": [-0.53, -0.36, 4.87], "O13": [1.54, 10.81, 5.94], "O15": [6.13, 0.37, 13.89], "O16": [12.26, 7.61, 5.68], "O17": [3.77, 7.77, 2.45], "O18": [3.06, 11.92, 7.76], "O21": [6.6, 5.6, 7.47], "O22": [13.06, 9.79, 4.53], "O23": [8.89, 12.29, 5.29], "O26": [9.47, 10.78, 3.09], "O28": [14.52, 11.62, 3.29], "O29": [15.31, 9.33, 5.77], "O31": [13.98, 7.76, 7.4], "O35": [0.81, 11.89, 9.48], "O36": [11.97, 11.43, 2.35], "O38": [1.8, 0.6, 1.7], "O39": [5.54, 7.33, 14.79], "O40": [6.9, 6.53, 4.79], "O41": [4.99, 13.92, 3.4], "O42": [6.16, 4.64, 14.95], "O43": [11.23, 11.22, 5.12], "O45": [1.18, 7.9, 1.78], "O46": [2.13, 8.06, 6.37], "O49": [3.48, 3.22, 6.22], "O50": [4.09, 9.46, 8.05], "O51": [3.18, 0.32, 6.2], "O57": [8.95, 0.46, 14.2], "O58": [4.64, 5.36, 5.43], "O60": [5.45, 12.97, 8.26], "O61": [3.26, 4.2, 13.47], "O63": [4.24, 6.94, 7.59], "O64": [5.63, 3.39, 3.12], "O65": [5.97, 1.23, 1.34], "O67": [0.81, 3.46, 14.39], "O72": [13.08, 10.38, 7.22], "O74": [9.72, 2.7, 2.12], "O75": [5.28, 1.55, 5.07], "O78": [2.65, 6.63, 4.28], "W82": [2.81, 4.8, 5.21], "W84": [5.63, 6.53, 6.48], "W89": [12.91, 11.6, 3.81], "W92": [4.28, 1.62, 6.53], "W93": [13.62, 9.1, 6.15], "W94": [7.51, 6.29, 3.13], "W95": [7.67, 1.53, 14.28], "W98": [5.86, 1.52, 3.11], "W101": [3.03, 7.71, 0.65], "W103": [0.98, -0.02, 5.53], "W106": [2.29, 4.51, 14.81], "W107": [9.57, 10.65, 5.11], "P108": [3.29, 7.97, 3.9]}}, {"charge": "−1", "unpaired_electrons": 0, "lowest_of_the_charges_tried_at_fermi_levels": "above 1.35 eV and below 3.62 eV", "formation_energy_in_r2scan_ev": 2.89, "correction_included_in_hse06_ev": 0.16, "bonds_of_the_added_P": "O at 1.52, O at 1.53, O at 1.54, O at 1.56 Å", "unpaired_electrons_tried_in_either_method": [0], "starts": {"HSE06": 1, "r²SCAN": 13}, "largest_force_ev_per_angstrom": 0.011, "relaxed_positions_of_atoms_that_moved_over_0.15_angstrom": {"O1": [1.52, 9.68, 8.29], "O3": [6.22, 6.55, 1.96], "O8": [7.67, 2.2, 9.97], "O9": [10.12, 8.67, 4.85], "O10": [-0.6, -0.38, 4.88], "O13": [1.53, 10.79, 5.95], "O16": [12.25, 7.63, 5.68], "O17": [3.78, 7.79, 2.45], "O18": [3.06, 11.91, 7.77], "O21": [6.57, 5.6, 7.47], "O22": [13.05, 9.85, 4.57], "O23": [8.83, 12.27, 5.3], "O26": [9.42, 10.78, 3.09], "O27": [7.56, -0.45, 10.16], "O28": [14.48, 11.65, 3.25], "O29": [15.3, 9.3, 5.77], "O30": [7.54, 1.71, 3.57], "O31": [13.96, 7.75, 7.39], "O35": [0.8, 11.88, 9.48], "O36": [11.89, 11.47, 2.35], "O38": [1.71, 0.67, 1.56], "O39": [5.57, 7.36, 14.8], "O40": [6.91, 6.51, 4.79], "O41": [4.97, 13.97, 3.34], "O43": [11.18, 11.24, 5.11], "O45": [1.19, 7.91, 1.78], "O46": [2.14, 8.07, 6.37], "O49": [3.43, 3.25, 6.25], "O50": [4.09, 9.46, 8.07], "O51": [3.23, 0.33, 6.18], "O58": [4.62, 5.38, 5.42], "O60": [5.44, 12.98, 8.28], "O63": [4.23, 6.94, 7.59], "O64": [5.61, 3.51, 3.01], "O65": [5.86, 1.41, 1.29], "O72": [13.08, 10.38, 7.25], "O78": [2.64, 6.64, 4.27], "W82": [2.79, 4.8, 5.21], "W84": [5.61, 6.54, 6.48], "W89": [12.87, 11.71, 3.8], "W92": [4.3, 1.66, 6.51], "W93": [13.6, 9.12, 6.14], "W94": [7.54, 6.28, 3.13], "W98": [5.81, 1.82, 3.08], "W101": [3.06, 7.75, 0.66], "W103": [0.92, -0.01, 5.49], "W107": [9.54, 10.64, 5.11], "P108": [3.28, 7.98, 3.9]}}, {"charge": "−2", "unpaired_electrons": 1, "carriers": "some trapped elsewhere in the film", "lowest_of_the_charges_tried_at_fermi_levels": "above 3.62 eV and below 3.79 eV", "formation_energy_in_r2scan_ev": 5.84, "correction_included_in_hse06_ev": 0.45, "bonds_of_the_added_P": "O at 1.52, O at 1.52, O at 1.55, O at 1.56 Å", "atoms_with_most_spin": [{"atom": "W88", "spin": 0.43, "from_the_added_atom_angstrom": 5.8, "bonds": "O at 1.67, O at 1.95, O at 1.97, O at 1.98, O at 2.05, O at 2.28 Å"}, {"atom": "W98", "spin": 0.32, "from_the_added_atom_angstrom": 6.8, "bonds": "O at 1.79, O at 1.91, O at 1.92, O at 1.93, O at 2.04, O at 2.06 Å"}], "other_minima": [{"uncorrected_energy_over_this_in_hse06_ev": 0.16, "unpaired_electrons": 1}], "unpaired_electrons_tried_in_either_method": [1], "starts": {"HSE06": 2, "r²SCAN": 19}, "largest_force_ev_per_angstrom": 0.032, "relaxed_positions_of_atoms_that_moved_over_0.15_angstrom": {"O1": [1.5, 9.59, 8.26], "O2": [3.69, 2.1, 3.05], "O6": [9.95, 3.57, 9.8], "O8": [7.68, 2.13, 9.94], "O9": [10.09, 8.56, 4.8], "O10": [-0.63, -0.4, 4.87], "O13": [1.48, 10.72, 5.95], "O16": [12.76, 8.24, 5.08], "O17": [3.74, 7.51, 2.46], "O19": [9.04, 4.61, 7.27], "O21": [6.52, 5.51, 7.47], "O22": [13.7, 10.74, 4.9], "O23": [8.8, 12.16, 5.3], "O26": [9.39, 10.74, 3.05], "O28": [14.39, 12.22, 2.75], "O29": [15.44, 8.98, 5.61], "O31": [13.9, 7.7, 7.38], "O33": [8.18, 4.67, 2.82], "O38": [1.76, 0.67, 1.65], "O39": [5.63, 7.34, 14.8], "O40": [6.66, 6.14, 4.83], "O41": [4.85, 14.17, 3.36], "O43": [11.17, 11.03, 5.03], "O45": [1.5, 7.85, 1.96], "O46": [2.61, 8.13, 6.35], "O47": [2.57, 5.95, 0.45], "O49": [3.37, 3.36, 6.24], "O50": [4.11, 9.45, 8.42], "O51": [3.26, 0.41, 6.21], "O56": [-0.89, 10.88, 7.66], "O58": [4.25, 5.71, 5.51], "O61": [3.27, 4.08, 13.33], "O62": [1.9, 3.85, 3.99], "O63": [4.3, 6.9, 7.92], "O67": [0.81, 3.5, 14.35], "O72": [12.96, 10.25, 7.4], "O73": [0.67, 12.92, 6.92], "O74": [9.77, 2.74, 2.02], "O76": [3.27, 1.61, 8.57], "O78": [2.14, 6.58, 4.13], "W82": [2.55, 4.88, 5.25], "W84": [5.52, 6.56, 6.61], "W88": [1.77, 2.06, 2.59], "W92": [4.26, 1.77, 6.57], "W93": [13.74, 9.18, 6.07], "W94": [6.63, 5.27, 3.28], "W98": [5.57, 1.76, 3.1], "W100": [2.83, 8.27, 8.02], "W101": [3.09, 7.7, 0.61], "W103": [0.92, -0.1, 5.45], "W107": [9.53, 10.5, 5.09], "P108": [2.4, 7.77, 3.22]}}, {"charge": "−3", "unpaired_electrons": 2, "carriers": "some trapped elsewhere in the film", "lowest_of_the_charges_tried_at_fermi_levels": "above 3.79 eV", "formation_energy_in_r2scan_ev": 8.83, "correction_included_in_hse06_ev": 0.71, "bonds_of_the_added_P": "O at 1.52, O at 1.53, O at 1.55, O at 1.56 Å", "atoms_with_most_spin": [{"atom": "W91", "spin": 0.54, "from_the_added_atom_angstrom": 4.6, "bonds": "O at 1.76, O at 1.93, O at 1.97, O at 1.98, O at 1.99, O at 2.04 Å"}, {"atom": "W88", "spin": 0.4, "from_the_added_atom_angstrom": 5.8, "bonds": "O at 1.67, O at 1.94, O at 1.97, O at 1.98, O at 2.03, O at 2.28 Å"}, {"atom": "W98", "spin": 0.35, "from_the_added_atom_angstrom": 6.8, "bonds": "O at 1.79, O at 1.92, O at 1.94, O at 1.94, O at 2.03, O at 2.05 Å"}, {"atom": "W107", "spin": 0.15, "from_the_added_atom_angstrom": 3.5, "bonds": "O at 1.72, O at 1.85, O at 1.88, O at 1.97, O at 2.05, O at 2.10 Å"}], "other_minima": [{"uncorrected_energy_over_this_in_hse06_ev": 0.32, "unpaired_electrons": 0}], "unpaired_electrons_tried_in_either_method": [0, 2], "starts": {"HSE06": 2, "r²SCAN": 33}, "largest_force_ev_per_angstrom": 0.031, "relaxed_positions_of_atoms_that_moved_over_0.15_angstrom": {"O1": [1.49, 9.55, 8.28], "O2": [3.67, 2.06, 3.06], "O8": [7.7, 2.13, 9.95], "O9": [10.09, 8.51, 4.87], "O10": [-0.63, -0.41, 4.87], "O13": [1.31, 10.68, 5.95], "O16": [12.76, 8.2, 5.06], "O17": [3.7, 7.4, 2.53], "O19": [8.97, 4.52, 7.3], "O21": [6.47, 5.43, 7.48], "O22": [13.71, 10.7, 4.91], "O23": [8.8, 12.16, 5.35], "O26": [9.43, 10.69, 3.15], "O28": [14.39, 12.19, 2.76], "O29": [15.43, 8.9, 5.59], "O31": [13.87, 7.65, 7.39], "O38": [1.72, 0.64, 1.67], "O39": [5.63, 7.32, 14.85], "O40": [6.61, 6.09, 4.85], "O41": [4.87, 14.14, 3.39], "O43": [11.18, 11.0, 5.11], "O45": [1.47, 7.83, 2.02], "O46": [2.67, 8.1, 6.39], "O47": [2.54, 5.93, 0.48], "O49": [3.35, 3.34, 6.26], "O50": [4.13, 9.41, 8.47], "O51": [3.27, 0.38, 6.22], "O56": [-0.93, 10.91, 7.71], "O58": [4.2, 5.69, 5.55], "O61": [3.27, 4.08, 13.34], "O62": [1.9, 3.83, 3.99], "O63": [4.3, 6.85, 8.0], "O67": [0.81, 3.49, 14.38], "O72": [12.98, 10.21, 7.39], "O73": [0.66, 12.95, 6.98], "O74": [9.76, 2.71, 2.04], "O76": [3.28, 1.62, 8.56], "O78": [2.07, 6.55, 4.21], "W82": [2.5, 4.85, 5.28], "W84": [5.46, 6.51, 6.67], "W88": [1.75, 2.04, 2.59], "W92": [4.25, 1.76, 6.58], "W93": [13.75, 9.11, 6.07], "W98": [5.56, 1.74, 3.12], "W100": [2.8, 8.28, 8.07], "W101": [3.1, 7.74, 0.67], "W103": [0.93, -0.13, 5.44], "W107": [9.55, 10.48, 4.98], "P108": [2.37, 7.72, 3.28]}}]}